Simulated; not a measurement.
{"formula": "Na2AgP2O7", "space_group": "C2/c", "property": "phonon spectrum", "method": {"name": "harmonic phonons by finite displacements in r²SCAN", "program": "The DFT code for the forces and phonopy 4.13 for the interpolation, with our own scripts for the force constants and sums", "known_error": "In our tests of r²SCAN on magnetic insulators, mostly with a U, the highest optical frequency at Γ, without any longitudinal shift, was typically 1% from the measured one and at worst 35% (17 crystals), and the entropy, which lacks the spins' part, up to 22% too low (4)."}, "notes": ["The force constants are from frozen waves at 6 distinct wavevectors, on a superlattice that is at least 11 Å across.", "The LO–TO splitting is from Born charges and ε∞ found by perturbation theory with PBEsol+U, on the crystal as relaxed in PBEsol+U, with a U of 5 eV on Ag, so the longitudinal modes and the highest frequency are less sure than the rest.", "The optical frequencies at Γ are without the shift of the longitudinal modes.", "The sums over the modes are given whether or not the crystal survives to each temperature, and leave out anharmonicity, thermal expansion and the spins' part.", "An instability between the calculated wavevectors could be missed, as could a weak one to a uniform strain.", "The Debye temperature is that of a Debye spectrum with the same mean frequency, and can lie far from the usual one, which rests on the sound waves.", "The dispersion's lines are in the reciprocal axes of the conventional cell, and run from Γ up to the wave that doubles the primitive cell. A point with * is interpolated, which is least sure for the lowest branches, and can make a real mode imaginary. At ζ = 0 the longitudinal modes have their shift for that direction.", "Wavevectors q are in the reciprocal axes of the conventional cell.", "The remaining notes are on the crystal's structure and ground state.", "r²SCAN can choose the wrong magnetic order, or give one to a crystal that really has none."], "caution": "The crystal's structure or ground state is in some doubt; see the notes after the results.", "structure": {"cell": {"a": 14.613, "b": 5.889, "c": 8.192, "beta": 114.56}, "sites": [["Na", "8f", 0.2327, 0.1319, 0.3021], ["Ag", "4a", 0, 0, 0], ["P", "8f", 0.1085, 0.3543, 0.8491], ["O", "4e", 0, 0.5246, 0.25], ["O", "8f", 0.1096, 0.2425, 0.0188], ["O", "8f", 0.1181, 0.1783, 0.7178], ["O", "8f", 0.1874, 0.4652, 0.3945]], "relaxed_in": "r²SCAN", "starting_structure": "a calculated one from the Open Quantum Materials Database"}, "values": {"has_imaginary_modes": false, "highest_frequency_cm-1": 1214, "optical_frequencies_at_gamma_cm-1": [63, 73, 84, 95, 98, 99, 114, 118, 120, 132, 153, 158, 162, 164, 169, 174, 178, 185, 194, 204, 210, 213, 215, 223, 225, 227, 245, 248, 269, 269, 287, 302, 322, 325, 336, 340, 361, 364, 385, 443, 447, 453, 455, 504, 506, 516, 537, 543, 564, 566, 575, 607, 610, 726, 737, 896, 897, 969, 969, 994, 997, 1007, 1028, 1038, 1086, 1163, 1174, 1176, 1184], "highest_longitudinal_frequency_at_gamma_cm-1": 1205, "frequencies_at_zone_boundary_cm-1": {"q = (1/2, 1/2, 0)": [39, 53, 65, 76, 85, 94, 94, 101, 106, 113, 132, 134, 144, 149, 159, 164, 165, 167, 171, 181, 182, 184, 197, 201, 211, 213, 219, 224, 226, 238, 253, 269, 286, 290, 305, 309, 319, 334, 341, 359, 366, 390, 438, 452, 454, 459, 506, 511, 535, 538, 543, 550, 552, 583, 607, 612, 735, 736, 896, 898, 968, 970, 1002, 1005, 1014, 1026, 1042, 1078, 1164, 1166, 1191, 1213], "q = (1/2, 1/2, 1/2)": [41, 52, 58, 67, 74, 93, 106, 113, 119, 121, 124, 136, 138, 151, 158, 160, 165, 167, 171, 177, 179, 184, 188, 205, 210, 211, 224, 226, 234, 237, 256, 265, 282, 286, 303, 309, 324, 331, 346, 350, 373, 379, 445, 445, 456, 456, 507, 510, 530, 536, 545, 554, 570, 570, 608, 612, 730, 738, 895, 900, 968, 971, 995, 996, 1024, 1027, 1064, 1065, 1160, 1176, 1188, 1207], "q = (1, 0, 0)": [43, 57, 71, 78, 80, 86, 88, 92, 101, 110, 124, 135, 153, 154, 157, 164, 164, 166, 169, 176, 180, 182, 189, 199, 210, 216, 222, 232, 240, 249, 256, 268, 273, 295, 299, 319, 324, 334, 346, 355, 371, 395, 445, 449, 454, 456, 505, 510, 520, 520, 551, 555, 579, 582, 606, 614, 732, 734, 893, 911, 965, 972, 995, 1000, 1007, 1030, 1033, 1092, 1167, 1180, 1185, 1197], "q = (0, 0, 1/2)": [49, 49, 55, 55, 83, 83, 102, 102, 114, 114, 132, 132, 141, 141, 156, 156, 161, 161, 173, 173, 186, 186, 197, 197, 204, 204, 219, 219, 249, 249, 265, 265, 278, 278, 316, 316, 328, 328, 355, 355, 379, 379, 443, 443, 456, 456, 509, 509, 527, 527, 552, 552, 582, 582, 608, 608, 731, 731, 898, 898, 972, 972, 995, 995, 1033, 1033, 1088, 1088, 1169, 1169, 1182, 1182], "q = (1, 0, 1/2)": [51, 51, 57, 57, 80, 80, 81, 81, 110, 110, 131, 131, 143, 143, 155, 155, 168, 168, 181, 181, 194, 194, 197, 197, 217, 217, 230, 230, 240, 240, 262, 262, 289, 289, 297, 297, 329, 329, 348, 348, 378, 378, 445, 445, 456, 456, 509, 509, 526, 526, 559, 559, 571, 571, 610, 610, 732, 732, 901, 901, 970, 970, 998, 998, 1030, 1030, 1074, 1074, 1178, 1178, 1184, 1184]}, "dispersion_cm-1": {"(ζ, 0, 0)": {"ζ = 0": [0, 0, 0, 63, 73, 84, 95, 98, 99, 114, 118, 119, 132, 153, 158, 162, 165, 169, 174, 178, 185, 199, 204, 210, 213, 223, 225, 225, 245, 245, 248, 269, 283, 287, 302, 322, 325, 336, 340, 361, 364, 385, 443, 447, 453, 457, 504, 512, 516, 543, 552, 566, 571, 575, 607, 610, 726, 737, 896, 909, 969, 971, 994, 997, 1008, 1028, 1038, 1086, 1174, 1176, 1184, 1189], "ζ = 1/2*": [28, 34, 58, 62, 78, 83, 92, 97, 105, 111, 119, 129, 131, 152, 156, 158, 167, 170, 178, 182, 184, 188, 194, 207, 214, 216, 222, 236, 239, 244, 253, 273, 274, 293, 299, 322, 329, 331, 343, 359, 368, 390, 444, 448, 455, 456, 505, 510, 517, 530, 553, 559, 575, 580, 607, 612, 731, 735, 894, 910, 966, 971, 994, 999, 1007, 1029, 1035, 1090, 1169, 1181, 1182, 1194], "ζ = 1": [43, 57, 71, 78, 80, 86, 88, 92, 101, 110, 124, 135, 153, 154, 157, 164, 164, 166, 169, 176, 180, 182, 189, 199, 210, 216, 222, 232, 240, 249, 256, 268, 273, 295, 299, 319, 324, 334, 346, 355, 371, 395, 445, 449, 454, 456, 505, 510, 520, 520, 551, 555, 579, 582, 606, 614, 732, 734, 893, 911, 965, 972, 995, 1000, 1007, 1030, 1033, 1092, 1167, 1180, 1185, 1197]}, "(0, ζ, 0)": {"ζ = 0": [0, 0, 0, 63, 73, 84, 95, 98, 99, 114, 119, 120, 132, 153, 158, 164, 164, 169, 174, 178, 187, 194, 204, 210, 215, 223, 224, 225, 227, 245, 256, 269, 269, 287, 314, 321, 325, 336, 340, 364, 367, 388, 443, 448, 453, 455, 504, 506, 516, 537, 543, 564, 566, 575, 607, 612, 734, 737, 896, 897, 969, 969, 997, 1007, 1009, 1028, 1042, 1086, 1163, 1176, 1184, 1205], "ζ = 1/2*": [37, 55, 62, 79, 82, 90, 100, 103, 108, 119, 127, 139, 139, 148, 156, 157, 164, 171, 174, 176, 189, 191, 197, 201, 206, 208, 222, 222, 227, 238, 255, 267, 287, 289, 306, 307, 318, 336, 340, 359, 365, 391, 439, 451, 455, 459, 506, 510, 529, 538, 546, 550, 558, 583, 606, 612, 731, 739, 894, 900, 968, 971, 999, 1007, 1014, 1026, 1042, 1078, 1159, 1173, 1189, 1214], "ζ = 1": [43, 57, 71, 78, 80, 86, 88, 92, 101, 110, 124, 135, 153, 154, 157, 164, 164, 166, 169, 176, 180, 182, 189, 199, 210, 216, 222, 232, 240, 249, 256, 268, 273, 295, 299, 319, 324, 334, 346, 355, 371, 395, 445, 449, 454, 456, 505, 510, 520, 520, 551, 555, 579, 582, 606, 614, 732, 734, 893, 911, 965, 972, 995, 1000, 1007, 1030, 1033, 1092, 1167, 1180, 1185, 1197]}, "(0, 0, ζ)": {"ζ = 0": [0, 0, 0, 63, 73, 84, 95, 98, 99, 114, 118, 119, 132, 156, 158, 162, 164, 169, 174, 178, 185, 197, 204, 210, 213, 217, 223, 225, 229, 245, 248, 269, 285, 287, 302, 325, 332, 336, 340, 361, 364, 385, 443, 447, 453, 456, 504, 513, 516, 537, 543, 566, 575, 580, 607, 610, 726, 737, 896, 898, 969, 976, 994, 997, 1028, 1038, 1086, 1086, 1167, 1174, 1176, 1184], "ζ = 1/4*": [25, 34, 52, 67, 72, 74, 96, 101, 110, 115, 117, 129, 129, 154, 157, 158, 167, 167, 177, 181, 184, 188, 195, 201, 210, 211, 216, 227, 242, 242, 260, 271, 274, 288, 307, 326, 326, 331, 348, 360, 370, 384, 443, 446, 454, 456, 506, 512, 518, 537, 543, 561, 579, 581, 607, 609, 727, 735, 896, 898, 970, 974, 994, 997, 1031, 1036, 1086, 1089, 1168, 1171, 1180, 1183], "ζ = 1/2": [49, 49, 55, 55, 83, 83, 102, 102, 114, 114, 132, 132, 141, 141, 156, 156, 161, 161, 173, 173, 186, 186, 197, 197, 204, 204, 219, 219, 249, 249, 265, 265, 278, 278, 316, 316, 328, 328, 355, 355, 379, 379, 443, 443, 456, 456, 509, 509, 527, 527, 552, 552, 582, 582, 608, 608, 731, 731, 898, 898, 972, 972, 995, 995, 1033, 1033, 1088, 1088, 1169, 1169, 1182, 1182]}}, "density_of_states": {"bin_width_cm-1": 100, "percent_of_modes": [10, 23, 15, 11, 6, 11, 3, 3, 2, 6, 6, 5, 1]}, "mean_frequency_cm-1": 441, "mean_frequency_by_element_cm-1": {"Na": 193, "Ag": 140, "P": 622, "O": 503}, "debye_temperature_of_the_mean_frequency_K": 846, "widest_gap_cm-1": 153, "branch_groups": [{"branches": 42, "range_cm-1": [0, 395], "kinetic_energy_percent": {"O": 48, "Na": 28, "Ag": 14}}, {"branches": 4, "range_cm-1": [438, 459], "kinetic_energy_percent": {"O": 85, "P": 14}}, {"branches": 8, "range_cm-1": [504, 585], "kinetic_energy_percent": {"O": 76, "P": 23}}, {"branches": 2, "range_cm-1": [606, 614], "kinetic_energy_percent": {"O": 84, "P": 15}}, {"branches": 2, "range_cm-1": [726, 740], "kinetic_energy_percent": {"O": 53, "P": 46}}, {"branches": 2, "range_cm-1": [893, 911], "kinetic_energy_percent": {"O": 79, "P": 21}}, {"branches": 2, "range_cm-1": [965, 977], "kinetic_energy_percent": {"O": 96}}, {"branches": 6, "range_cm-1": [993, 1101], "kinetic_energy_percent": {"O": 65, "P": 35}}, {"branches": 4, "range_cm-1": [1159, 1214], "kinetic_energy_percent": {"O": 58, "P": 42}}], "zero_point_energy_meV_per_atom": 82.0, "vibrational_free_energy_meV_per_atom": {"50 K": 82, "100 K": 80, "200 K": 70, "298 K": 53, "600 K": -32, "1000 K": -197}, "vibrational_entropy_J_per_K_mol_atoms": {"50 K": 1.8, "100 K": 5.7, "200 K": 13.4, "298 K": 19.7, "600 K": 33.6, "1000 K": 45.3}, "isochoric_heat_capacity_J_per_K_mol_atoms": {"50 K": 3.5, "100 K": 8.2, "200 K": 14.0, "298 K": 17.3, "600 K": 22.0, "1000 K": 23.7}, "isochoric_specific_heat_at_298_K_J_per_g_K": 0.635, "mean_on_site_force_constant_N_per_m": {"Na": 55, "Ag": 205, "P": 975, "O": 344}, "rms_displacement_along_one_axis_at_298_K_Å": {"Na": 0.118, "Ag": 0.111, "P": 0.089, "O": 0.117}, "rms_displacement_along_one_axis_at_0_K_Å": {"Na": 0.065, "Ag": 0.042, "P": 0.044, "O": 0.062}, "rms_displacement_by_axis_at_298_K_Å": {"Na": {"a": 0.127, "b": 0.111, "c": 0.118}, "Ag": {"a": 0.104, "b": 0.119, "c": 0.117}, "P": {"a": 0.09, "b": 0.088, "c": 0.092}, "O": {"a": 0.115, "b": 0.121, "c": 0.123}}}, "ground_state": {"method": "r²SCAN", "program": "dft", "energy_above_hull_meV_per_atom": 0, "magnetic_order": "antiferromagnetic"}, "notes_on_the_results": {"notes": ["The zone's boundary is listed only where a wave doubles the cell. The softest mode there has 73% of its kinetic energy on Ag and 23% on O. Ag moves furthest.", "The forces are those of its calculated antiferromagnetic order at 0 K.", "The remaining notes are on the crystal's structure and ground state.", "Without a U, the gap in r²SCAN of a compound with moments on an open d shell can be several times too narrow."]}, "run_times": {"this_property": ["r²SCAN single point, 174 runs (spin-polarised): from 59 s (24 atoms, 192 k-points) to 8.0 min (48 atoms, 96 k-points) on 16 vCPUs (Intel Xeon), summing to 8.5 h.", "PBEsol+U single point, 4 runs (24 atoms, spin-polarised): from 8 s (36 k-points) to 49 s (192 k-points) on 16 vCPUs (Intel Xeon), summing to 95 s.", "PBEsol+U single point, 2 runs (24 atoms, 24 k-points, spin-polarised, light settings): 23 to 26 s each on 4 vCPUs (Intel Xeon).", "PBEsol+U search for the lowest filling of the orbitals, 2 runs (24 atoms, 12 k-points, spin-polarised, light settings): 21 to 27 s each on 4 vCPUs (Intel Xeon).", "PBEsol+U relaxation (24 atoms, 60 k-points, spin-polarised, 6 steps): 50 s on 16 vCPUs (Intel Xeon).", "PBEsol+U single point with band energies, 2 runs (24 atoms, 135 k-points, spin-polarised): 39 s (bands at 66 k-points) and 62 s (bands at 200 k-points) on 16 vCPUs (Intel Xeon).", "PBEsol+U DFPT permittivity and Born charges with their ground state (24 atoms, 72 k-points, further k-points of its own for the field's response, spin-polarised): 7.6 min on 16 vCPUs (Intel Xeon).", "phonopy, phonon spectrum and thermal properties from given force constants (24 atoms): 37 s on 4 vCPUs (Intel Xeon).", "phonopy, phonon density of states from given force constants (24 atoms): 15 s on 4 vCPUs (Intel Xeon).", "phonopy, phonon dispersion from given force constants (24 atoms): 2 s on 4 vCPUs (Intel Xeon).", "Together these used 139 vCPU-hours."]}}